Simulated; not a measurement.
{"formula": "TlAgSn2Cl6", "space_group": "P1", "property": "relaxed structure and formation energy", "method": {"name": "r²SCAN+rVV10", "program": "our DFT code"}, "notes": ["The values with spin–orbit coupling rest on a further run, with no atom moved. All the others leave it out. In our tests on six compounds, our DFT code and VASP differed by 0.01 eV per atom on average in the coupling's effect on the formation energy.", "The hull is built from a list of measured and predicted phases of these elements, in the same method. Most of those were relaxed by a learned potential and then loosely by DFT, which in a few left the potential's cell as it was.", "In our tests the cohesive energies of 22 transition metals missed by 0.4 eV per atom on average, and a compound carries its elements' errors in proportion.", "Without spin–orbit coupling, which lowers free atoms of Tl, Pb, Bi and Po, the cohesive energy is too high.", "A label such as Sn1 counts that element's sites, in the structure's order.", "The formation energy is relative to hcp Tl, fcc Ag, grey Sn and Cl₂ molecules.", "Our list of phases has no other structure of this formula, so none was compared.", "r²SCAN+rVV10 puts Cu's and Ag's filled d levels too high, so such a compound's gap is typically 1 to 2 eV too narrow, and can close.", "With spin–orbit coupling a gap in r²SCAN+rVV10 is usually too narrow, so it needn't be nearer the real one than the gap without."], "caution": "Some of these results are doubtful; see the notes after them.", "values": {"formation_energy_eV_per_atom": -1.082, "energy_above_hull_meV_per_atom": 55, "cohesive_energy_eV_per_atom": 3.12, "band_gap_eV": 2.92, "gap_is_direct": false, "least_direct_gap_eV": 2.94, "density_g_per_cm3": 4.54, "volume_Å3_per_atom": 27.89, "magnetic_order": "none", "formation_energy_with_spin_orbit_eV_per_atom": -1.058, "band_gap_with_spin_orbit_eV": 2.76, "least_direct_gap_with_spin_orbit_eV": 2.81, "dimensions_of_bonding": 3, "is_polar": true, "nearest_neighbours_Å": {"Sn–Cl": 2.52, "Ag–Cl": 2.67, "Tl–Cl": 3.19}, "neighbours": {"Tl": "8 Cl at 3.19 to 3.65 Å", "Ag": "6 Cl at 2.67 to 3.02 Å", "Sn1": "4 Cl (3 at 2.56 to 2.59 and 1 at 3.08 Å) [SnCl₄, all to one side, with angles of 83 to 169°; 2 more Cl at 3.37 to 3.41 Å]", "Sn2": "3 Cl (1 at 2.52, 1 at 2.57 and 1 at 2.58 Å) [SnCl₃ trigonal pyramid]", "Cl1, Cl3 and Cl6": "1 Sn at 2.56 to 2.58 Å, 1 Ag at 2.67 to 2.74 Å (Sn–Cl–Ag 92 to 100°) and 1 Tl at 3.19 to 3.32 Å", "Cl2": "1 Sn at 2.52 Å, 1 Ag at 3.02 Å and 2 Tl at 3.28 and 3.38 Å", "Cl4": "2 Sn at 2.57 and 3.08 Å, 1 Ag at 2.79 Å and 1 Tl at 3.20 Å", "Cl5": "1 Sn at 2.59 Å, 1 Ag at 2.90 Å (Sn–Cl–Ag 96°) and 2 Tl at 3.26 and 3.65 Å"}, "shortest_distances_of_other_pairs_Å": {"Ag–Sn": 3.76}, "lowest_mixture_of_other_formulas": [{"formula": "SnCl2", "space_group": "Pnma", "share_of_atoms": 0.45, "formation_energy_eV_per_atom": -1.218, "structure_is_from": "the Materials Project"}, {"formula": "Tl2SnCl6", "space_group": "Fm-3m", "share_of_atoms": 0.45, "formation_energy_eV_per_atom": -1.31, "structure_is_from": "the Materials Project"}, {"formula": "Ag", "share_of_atoms": 0.1}], "energy_above_that_mixture_meV_per_atom": 55}, "structure": {"cell": {"a": 6.41, "b": 6.525, "c": 7.815, "alpha": 70.57, "beta": 70.29, "gamma": 69.08}, "sites": [["Tl", "1a", 0, 0, 0], ["Ag", "1a", 0.5749, 0.401, 0.5112], ["Sn", "1a", 0.2526, 0.3095, 0.2295], ["Sn", "1a", 0.7764, 0.734, 0.7037], ["Cl", "1a", 0.2585, 0.6521, 0.3176], ["Cl", "1a", 0.5296, 0.0402, 0.8738], ["Cl", "1a", 0.4045, 0.6139, 0.7875], ["Cl", "1a", 0.6553, 0.004, 0.4069], ["Cl", "1a", 0.8639, 0.5244, 0.1382], ["Cl", "1a", 1.0101, 0.1991, 0.5653]], "relaxed_in": "r²SCAN+rVV10", "before_relaxation": {"source": "a calculated one from the Alexandria database", "space_group": "P1", "cell": {"a": 7.018, "b": 7.656, "c": 7.691, "alpha": 64.84, "beta": 65.38, "gamma": 64.86}, "sites": [["Tl", "1a", 0, 0, 0], ["Ag", "1a", 0.5434, 0.4762, 0.5157], ["Sn", "1a", 0.2081, 0.3769, 0.223], ["Sn", "1a", 0.7186, 0.8598, 0.697], ["Cl", "1a", 0.1916, 0.6256, 0.3834], ["Cl", "1a", 0.4276, 0.1241, 0.8777], ["Cl", "1a", 0.4376, 0.6642, 0.7879], ["Cl", "1a", 0.6028, 0.1032, 0.3736], ["Cl", "1a", 0.8274, 0.6205, 0.1404], ["Cl", "1a", 0.9496, 0.2031, 0.5586]]}}, "notes_on_the_results": {"notes": ["DFT reaches this structure both by itself and after a learned potential has taken the relaxation's first steps. No distortion of lower symmetry was looked for, except any that an order of spins or orbitals brings, so the crystal may be unstable against one.", "The crystal's relaxation moved far from the starting structure.", "Through its 8 Cl, Tl shares edges with 2 Ag and 2 Sn, and corners with 4 Tl, 4 Ag and 5 Sn. Through its 6 Cl, Ag shares edges with 2 Tl and 3 Sn, and corners with 4 Tl and 1 Sn. Through its 4 Cl, Sn1 shares edges with 1 Tl and 2 Ag, and corners with 3 Tl and 1 Sn (Sn–Cl–Sn 146°). Through its 3 Cl, Sn2 shares edges with 1 Tl and 1 Ag, and corners with 2 Tl, 1 Ag and 1 Sn (Sn–Cl–Sn 146°).", "No moments survive from a start with parallel spins.", "The band gap is indirect, from the zone-boundary point k = (0.5, 0.5, 0) to a point near k = (0.49, 0.58, 0.12). At their nearest, the two edges' k-points lie 0.12 Å⁻¹ apart. The least direct gap lies at the zone-boundary point k = (0.5, 0.5, 0). Here k is in the reciprocal axes of the conventional cell."], "on_the_method": {"known_error": "On compounds with a large volume per atom in our tests, it missed measured formation enthalpies by 0.06 eV per atom and volumes by 1.7% on average. Its competing phases and elements may have used any of our builds. Put on one zero, their energies agreed within 0.13 meV per atom in nine of ten, but about one magnetic run in fifty ended in another state."}}, "run_times": {"relaxation_and_ground_state": ["The learned potential PET-MAD, first guess at the structure, which DFT may not use (10 atoms): 15 s on 4 vCPUs (AMD EPYC).", "Our DFT code, r²SCAN+rVV10 single point, 2 runs (10 atoms, 36 k-points, spin-polarised): 9 to 12 s each on 16 vCPUs (Intel Xeon).", "Our DFT code, r²SCAN+rVV10 single point (10 atoms, 3×3×3 k-mesh): 19 s on 4 vCPUs (Intel Xeon).", "Our DFT code, r²SCAN+rVV10 relaxation, 5 runs (10 atoms): from 7 s (3×3×3 k-mesh, 8 steps) to 37 s (36 k-points, 11 steps) on 16 vCPUs, summing to 96 s.", "Our DFT code, r²SCAN+rVV10 single point with band energies, 3 runs (10 atoms, 36 k-points): from 10 s (bands at 30 k-points) to 17 s (bands at 155 k-points) on 16 vCPUs (Intel Xeon), summing to 38 s.", "Our DFT code, r²SCAN+rVV10+SOC single point with band energies, 2 runs (10 atoms, 3×3×3 k-mesh): 12 s (with a search for the band edges over many further k-points) and 22 s (bands at 15 k-points) on 16 vCPUs.", "Together these used 53 vCPU-minutes."]}}